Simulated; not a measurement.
{"formula": "H14SiC4N2F6", "space_group": "P-1", "property": "effective masses", "method": {"name": "r²SCAN+rVV10 without spin–orbit coupling or phonons, as the bare bands' conductivity masses, averaged over each edge's carriers at 300 K", "program": "The DFT code and BoltzTraP2 26.3.1"}, "notes": ["A carrier's mass is the harmonic mean over directions.", "The distance to the next band is the least at one k-point, among the states within 0.1 eV of the edge.", "The remaining notes are on the crystal's structure and ground state.", "In a crystal of molecules, the gap in r²SCAN+rVV10 was typically 35 to 45% narrower than by G₀W₀ in our tests."], "caution": "Some of these results are doubtful; see the notes after them.", "structure": {"cell": {"a": 5.581, "b": 5.689, "c": 7.637, "alpha": 86.73, "beta": 82.79, "gamma": 62.13}, "sites": [["N", "2i", 0.2962, 0.3502, 0.1797], ["H", "2i", 0.1101, 0.3731, 0.1537], ["H", "2i", 0.151, 0.6667, 0.4628], ["H", "2i", 0.2205, 0.4181, 0.6254], ["H", "2i", 0.3029, 0.5266, 0.1542], ["H", "2i", 0.3298, 0.0821, 0.3834], ["H", "2i", 0.4422, 0.2093, 0.0946], ["H", "2i", 0.4447, 0.778, 0.6246], ["Si", "1a", 0, 0, 0], ["C", "2i", 0.1463, 0.4786, 0.4961], ["C", "2i", 0.3457, 0.266, 0.3653], ["F", "2i", 0.1518, 0.7187, 0.8749], ["F", "2i", 0.1781, 0.1285, 0.8715], ["F", "2i", 0.2589, 0.86, 0.1306]], "relaxed_in": "r²SCAN+rVV10", "starting_structure": "a measured one from the Crystallography Open Database"}, "values": {"electron_mass_mₑ": 1.6, "electron_masses_by_direction_mₑ": {"at 19° from the normal to the ab plane": 0.99, "at 23° from the normal to the bc plane": 1.7, "at 8° from b": 3.5}, "electron_density_of_states_mass_mₑ": 1.7, "effective_density_of_conduction_states_at_300_K_per_cm3": 5.3e+19, "conduction_bottom_at": "Γ", "distance_to_the_next_conduction_band_eV": 0.84, "hole_mass_mₑ": 8.1, "hole_masses_by_direction_mₑ": {"at 5° from a": 5.8, "at 15° from [01−1]": 8.1, "at 21° from [1−1−1]": 14}, "hole_density_of_states_mass_mₑ": 9.8, "effective_density_of_valence_states_at_300_K_per_cm3": 7.7e+20, "valence_top_at": "Γ", "distance_to_the_next_valence_band_eV": 0.01}, "ground_state": {"method": "r²SCAN+rVV10", "program": "dft", "energy_above_hull_meV_per_atom": 48, "magnetic_order": "none"}, "notes_on_the_results": {"notes": ["The remaining notes are on the crystal's structure and ground state.", "Its volume ends 8% smaller than in the measured structure from which it began. The calculation leaves out thermal and zero-point expansion."], "on_the_method": {"known_error": "We have no test on crystals of molecules or on bands as narrow as its holes', whose masses depend strongly on the functional, and whose real carriers often hop as small polarons."}}, "run_times": {"this_property": ["r²SCAN+rVV10 single point with band energies, 5 runs (27 atoms, 48 k-points): from 7 s (bands at 127 k-points) to 14 s (bands at 320 k-points) on 16 vCPUs (AMD EPYC), summing to 52 s.", "BoltzTraP2, band interpolation and Boltzmann transport (27 atoms, 7 bands, 562 irreducible k-points): 13 s on 4 vCPUs (AMD EPYC).", "Together these used 15 vCPU-minutes."]}}